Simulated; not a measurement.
{"material": "amorphous SiO₂/largely crystalline HfO₂ with an oxide layer of Tl", "family": "dipole layers between amorphous silica and largely crystalline hafnia", "design": {"dopant": "Tl", "codopant": null, "share": 50}, "added_cations_1e14_per_cm2": {"Tl": 7.26}, "method": "Learned potentials made this structure. NEP89 quenched the two films, and PET-MAD relaxed them, and then, with every mass set to 25 u, melted the middle of the stack at 5000 K, held it at 3200 K for 4.5 ps, cooled it to 1400 K in 9 ps and then to 100 K, and relaxed it. r²SCAN at 500 eV (PAW, Γ point, dipole correction) then relaxed it for up to 12 steps, towards 0.12 eV/Å. Atoms tagged 0 stayed where the potentials put them, and those tagged 2 moved as one body. The undoped stacks' and crystalline oxides' values were calculated beforehand in the DFT code, with the same PAW files. A threshold shift is the vacuum step of a blank, which is the same stack with a layer of HfO₂, less this stack's.", "check_against_measurements": "This method missed its check: for six elements, differences between mean shifts were 0.32 V off, where 0.25 was allowed and predicting no change gives 0.44. That supports a large change's direction, and not its size. The other quantities are unchecked. No measured shift was compared for Tl.", "limits": "There is no silicon channel, gate metal or fixed charge, and the layer was put at the interface by hand. The potentials have no explicit long-range electrostatics. PET-MAD's energies favour large dipoles more than r²SCAN's do, so it probably exaggerates differences between layers. The slab's free faces can set its gap. The melt's height is fixed by an assumed volume for each oxide, which the added thickness mostly repeats.", "note": "This is one small glass. Its step scatters from glass to glass by 0.6 to 1.2 V, depending on the layer, so only the mean of many is a prediction. A state's shares are as the DFT code divides it among the atoms, and another division would give other shares.", "zero_of_the_shifts": "The blank only adds HfO₂ to HfO₂, which should shift nothing, yet its vacuum step lies 0.26 ± 0.05 V from that of the stack with no layer, for an unknown cause. So the zero of these shifts is unsure by about that much, and those from the blank were mostly more negative than the measured ones.", "threshold_shift_of_all_cells_V": {"mean": -1.111, "standard_error": 0.082, "cells": 122, "mean_from_the_stack_with_no_layer": -0.859}, "r2SCAN": {"vacuum_step_hafnia_less_silica_eV": -0.204, "slab_gap_eV": 3.684, "highest_filled_state_shares": {"O": 0.64, "Si": 0.02, "Hf": 0.02, "Tl": 0.33}, "lowest_empty_state_shares": {"O": 0.31, "Si": 0.03, "Hf": 0.01, "Tl": 0.65}, "threshold_shift_V": -0.762, "largest_force_left_eV_per_angstrom": 0.111, "dopants": {"Tl": {"effective_coordination_number": 2.98, "oxygen_bond_angstrom": 2.572, "share_of_its_oxygens_on_Si": 0.71, "share_of_its_oxygens_on_Hf": 0.47}}, "Si_O_Si_bridges": 43, "oxygens_on_one_Si": 10, "O_O_bonds": 0}, "HSE06_on_that_structure": {"vacuum_step_hafnia_less_silica_eV": -0.229, "slab_gap_eV": 4.313}, "structure_from_the_learned_potentials": {"cell_angstrom": [10.5, 10.5, 29.0], "elements": "O Si Si Si O O O Si O O O O O O O Si O O Si Si O O Si O O Si O O Si O Si O Si O Si O O O Si O O O O O Si Si O O O Si O O O O Si O O Si O O O O O Si O Si O Si Si Si O O O O Hf O O O Hf Hf O Hf O Hf Hf O O Hf O O O O Hf O O O O Hf Hf O O O Hf O O Hf O O O O Hf O Hf Hf O O Hf Hf Hf O O O O O O O O O Hf O O Hf Hf Hf Hf O O O O Hf O O O O Tl O Tl Tl Tl O Tl Tl Tl O O Tl", "tags": "000101011001010100111011011100010111100000010000100101010111101011000101121212111112222212121112122222221121222112121211212212111121221211222111111111111111", "positions_angstrom": [[7.743, 0.365, 5.556], [9.655, 6.299, 8.175], [7.18, 1.645, 6.431], [9.695, 6.591, 11.354], [1.966, 5.513, 5.758], [2.432, 3.404, 9.656], [10.245, 7.582, 7.39], [2.689, 9.843, 10.261], [2.327, 0.878, 10.658], [6.762, 8.245, 5.361], [7.498, 1.3, 8.009], [0.207, 2.534, 10.762], [8.402, 5.485, 7.524], [5.61, 10.495, 12.637], [0.429, 5.288, 8.096], [1.048, 0.532, 15.075], [3.124, 0.401, 6.782], [3.268, 7.054, 7.52], [5.456, 9.2, 16.237], [2.526, 8.375, 15.05], [5.76, 5.475, 12.031], [9.973, 4.476, 5.804], [5.031, 6.632, 11.227], [5.818, 8.04, 11.59], [5.882, 6.712, 7.349], [2.154, 7.463, 12.086], [9.986, 0.547, 15.296], [6.911, 10.092, 10.194], [1.796, 0.036, 7.652], [5.55, 1.588, 6.232], [4.544, 6.226, 8.107], [1.96, 8.927, 11.389], [3.195, 3.532, 8.199], [9.391, 6.649, 9.718], [2.915, 2.076, 15.348], [1.696, 1.788, 14.216], [0.835, 6.645, 11.655], [1.057, 1.199, 8.547], [6.973, 10.341, 8.558], [4.412, 6.795, 5.222], [4.245, 4.676, 7.724], [9.366, 8.758, 5.37], [4.045, 2.17, 8.307], [3.436, 6.713, 11.504], [7.913, 9.271, 5.95], [8.308, 4.665, 6.127], [7.144, 5.593, 5.323], [2.264, 9.379, 8.698], [8.982, 7.814, 12.096], [2.872, 6.86, 5.942], [5.365, 10.351, 8.2], [4.975, 6.38, 9.625], [7.734, 9.245, 7.599], [4.278, 9.73, 10.468], [6.051, 6.814, 5.737], [2.823, 3.502, 16.046], [7.751, 3.126, 6.101], [5.723, 0.865, 14.082], [1.53, 9.579, 14.549], [6.19, 10.294, 15.25], [4.041, 8.866, 15.46], [1.903, 3.441, 7.187], [9.24, 5.146, 11.922], [0.908, 4.65, 6.664], [2.488, 7.488, 13.677], [5.674, 9.623, 11.259], [0.64, 10.018, 6.681], [0.274, 8.526, 6.19], [4.538, 0.976, 7.35], [1.454, 2.055, 9.906], [1.712, 7.989, 5.552], [6.757, 2.042, 13.83], [5.939, 5.591, 18.131], [2.166, 5.77, 21.957], [9.899, 2.278, 19.612], [10.139, 2.275, 21.75], [5.953, 2.344, 18.182], [2.167, 9.27, 21.96], [4.581, 2.263, 19.683], [4.565, 5.761, 19.624], [3.482, 4.04, 19.857], [9.907, 5.74, 19.6], [0.502, 9.307, 18.07], [3.632, 9.269, 23.357], [6.297, 0.526, 22.255], [7.412, 2.277, 21.958], [4.884, 5.775, 21.773], [6.297, 7.524, 22.256], [0.697, 2.308, 18.105], [4.927, 0.523, 23.73], [3.026, 9.264, 18.196], [7.743, 4.026, 23.774], [9.759, 9.249, 19.62], [6.017, 4.019, 20.166], [0.807, 3.996, 20.069], [7.409, 9.276, 21.96], [1.905, 7.547, 16.255], [3.632, 2.269, 23.357], [8.889, 2.274, 23.338], [10.181, 7.524, 23.705], [7.741, 0.527, 23.773], [10.138, 5.773, 21.75], [3.631, 5.769, 23.355], [4.884, 9.275, 21.774], [0.754, 7.514, 20.049], [1.989, 0.526, 18.471], [2.484, 7.519, 23.773], [8.722, 0.55, 19.859], [2.484, 4.019, 23.773], [4.928, 7.521, 23.73], [1.052, 0.519, 22.238], [6.012, 7.627, 19.88], [1.967, 7.464, 18.328], [1.052, 4.019, 22.235], [3.464, 0.49, 19.994], [2.484, 0.519, 23.778], [7.26, 3.982, 18.569], [8.889, 5.773, 23.338], [2.057, 3.963, 18.332], [3.225, 5.748, 18.015], [10.183, 4.021, 23.706], [8.43, 5.656, 18.01], [10.18, 0.524, 23.706], [4.928, 4.023, 23.731], [8.749, 7.459, 19.756], [4.885, 2.276, 21.774], [6.019, 0.48, 20.09], [8.416, 2.288, 18.028], [4.504, 9.29, 19.62], [3.48, 7.488, 19.845], [2.167, 2.268, 21.959], [7.255, 7.315, 18.284], [1.052, 7.52, 22.235], [8.888, 9.274, 23.338], [7.222, 0.627, 18.476], [7.411, 5.775, 21.958], [5.483, 9.914, 17.75], [0.728, 5.684, 18.111], [7.742, 7.524, 23.772], [6.297, 4.025, 22.256], [10.137, 9.274, 21.75], [2.183, 0.834, 16.299], [0.739, 0.534, 20.092], [8.75, 4.003, 19.932], [7.525, 6.317, 13.614], [8.121, 9.285, 18.122], [8.524, 3.441, 10.37], [9.536, 8.605, 15.891], [1.019, 4.04, 12.635], [3.179, 2.191, 18.257], [4.414, 5.48, 15.733], [9.574, 10.103, 12.054], [8.762, 2.716, 15.115], [6.32, 7.863, 16.499], [4.284, 1.525, 14.639], [5.3, 3.151, 11.762]]}, "structure_after_r2SCAN": {"cell_angstrom": [10.5, 10.5, 29.0], "elements": "O Si Si Si O O O Si O O O O O O O Si O O Si Si O O Si O O Si O O Si O Si O Si O Si O O O Si O O O O O Si Si O O O Si O O O O Si O O Si O O O O O Si O Si O Si Si Si O O O O Hf O O O Hf Hf O Hf O Hf Hf O O Hf O O O O Hf O O O O Hf Hf O O O Hf O O Hf O O O O Hf O Hf Hf O O Hf Hf Hf O O O O O O O O O Hf O O Hf Hf Hf Hf O O O O Hf O O O O Tl O Tl Tl Tl O Tl Tl Tl O O Tl", "tags": "000101011001010100111011011100010111100000010000100101010111101011000101121212111112222212121112122222221121222112121211212212111121221211222111111111111111", "positions_angstrom": [[7.743, 0.365, 5.556], [9.655, 6.299, 8.175], [7.18, 1.645, 6.431], [9.737, 6.419, 11.252], [1.966, 5.513, 5.758], [2.434, 3.379, 9.657], [10.245, 7.582, 7.39], [2.705, 9.787, 10.244], [2.392, 0.832, 10.631], [6.762, 8.245, 5.361], [7.498, 1.3, 8.009], [0.239, 2.457, 10.791], [8.402, 5.485, 7.524], [5.548, 10.493, 12.514], [0.429, 5.288, 8.096], [0.74, 0.25, 14.545], [3.124, 0.401, 6.782], [3.268, 7.054, 7.52], [5.088, 8.87, 15.84], [2.166, 8.109, 14.691], [5.817, 5.407, 11.979], [9.973, 4.476, 5.804], [5.122, 6.592, 11.189], [5.897, 7.995, 11.578], [5.882, 6.712, 7.349], [2.118, 7.284, 11.82], [9.669, 0.277, 14.687], [6.918, 10.054, 10.173], [1.796, 0.036, 7.652], [5.55, 1.588, 6.232], [4.544, 6.226, 8.107], [1.94, 8.819, 11.295], [3.195, 3.532, 8.199], [9.275, 6.649, 9.683], [2.549, 1.792, 15.018], [1.46, 1.51, 13.758], [0.897, 6.446, 11.197], [1.057, 1.199, 8.547], [6.973, 10.341, 8.558], [4.412, 6.795, 5.222], [4.245, 4.676, 7.724], [9.366, 8.758, 5.37], [4.045, 2.17, 8.307], [3.52, 6.675, 11.384], [7.913, 9.271, 5.95], [8.308, 4.665, 6.127], [7.144, 5.593, 5.323], [2.264, 9.379, 8.698], [9.138, 7.569, 12.18], [2.872, 6.86, 5.942], [5.365, 10.351, 8.2], [5.074, 6.361, 9.589], [7.734, 9.245, 7.599], [4.284, 9.582, 10.406], [6.051, 6.814, 5.737], [2.32, 3.225, 15.676], [7.751, 3.126, 6.101], [5.51, 0.77, 13.999], [1.236, 9.297, 14.049], [5.898, 10.091, 15.082], [3.674, 8.635, 15.058], [1.903, 3.441, 7.187], [9.348, 4.951, 11.803], [0.908, 4.65, 6.664], [2.199, 7.109, 13.42], [5.673, 9.555, 11.205], [0.64, 10.018, 6.681], [0.274, 8.526, 6.19], [4.538, 0.976, 7.35], [1.48, 2.011, 9.919], [1.712, 7.989, 5.552], [6.495, 2.009, 13.925], [5.454, 5.235, 17.625], [1.643, 5.407, 21.46], [9.406, 1.926, 19.11], [9.616, 1.912, 21.253], [5.47, 1.969, 17.689], [1.644, 8.907, 21.463], [4.095, 1.9, 19.192], [4.079, 5.404, 19.136], [2.982, 3.688, 19.349], [9.409, 5.371, 19.098], [0.006, 8.994, 17.592], [3.109, 8.906, 22.86], [5.774, 0.163, 21.758], [6.889, 1.914, 21.461], [4.361, 5.412, 21.276], [5.774, 7.161, 21.759], [0.216, 1.952, 17.603], [4.404, 0.16, 23.233], [2.536, 8.911, 17.751], [7.22, 3.663, 23.277], [9.248, 8.899, 19.129], [5.513, 3.66, 19.655], [0.288, 3.635, 19.564], [6.886, 8.913, 21.463], [1.452, 7.312, 15.851], [3.109, 1.906, 22.86], [8.366, 1.911, 22.841], [9.658, 7.162, 23.208], [7.218, 0.164, 23.276], [9.614, 5.41, 21.253], [3.108, 5.406, 22.858], [4.361, 8.912, 21.277], [0.231, 7.165, 19.555], [1.502, 0.166, 18.023], [1.961, 7.156, 23.277], [8.209, 0.211, 19.362], [1.961, 3.656, 23.276], [4.404, 7.158, 23.234], [0.529, 0.156, 21.741], [5.506, 7.24, 19.398], [1.491, 7.106, 17.894], [0.529, 3.656, 21.738], [2.956, 0.14, 19.529], [1.961, 0.156, 23.281], [6.766, 3.617, 18.066], [8.366, 5.41, 22.841], [1.584, 3.617, 17.827], [2.757, 5.424, 17.521], [9.66, 3.658, 23.209], [7.949, 5.295, 17.506], [9.657, 0.161, 23.209], [4.404, 3.66, 23.234], [8.243, 7.091, 19.264], [4.362, 1.913, 21.277], [5.518, 0.131, 19.6], [7.946, 1.928, 17.492], [3.996, 8.926, 19.176], [2.97, 7.118, 19.399], [1.644, 1.905, 21.462], [6.773, 6.95, 17.812], [0.528, 7.157, 21.738], [8.365, 8.911, 22.841], [6.736, 0.261, 17.987], [6.888, 5.412, 21.462], [5.025, 9.454, 17.379], [0.25, 5.334, 17.62], [7.219, 7.161, 23.275], [5.774, 3.662, 21.759], [9.614, 8.911, 21.253], [1.766, 0.515, 15.852], [0.219, 0.185, 19.605], [8.233, 3.636, 19.424], [7.656, 5.847, 13.609], [7.652, 8.921, 17.64], [8.445, 3.105, 10.616], [9.179, 8.353, 15.438], [1.138, 3.997, 12.578], [2.709, 1.824, 17.769], [4.01, 5.19, 15.305], [9.548, 9.85, 11.814], [8.696, 2.548, 14.961], [5.925, 7.503, 15.966], [4.0, 1.325, 14.441], [5.03, 3.146, 11.887]]}, "run_times": ["melt and quench of 2 cells with the learned potential PET-MAD, 64 runs (156 atoms): 1,839 to 5,260 s each on 4 vCPUs (AMD EPYC, Intel Xeon).", "r²SCAN relaxation, 122 runs (156 atoms): 89 to 1,435 s each on 16 vCPUs (AMD EPYC, Intel Xeon).", "HSE06 single point, 4 runs (156 atoms): 441 to 870 s each on 16 vCPUs (AMD EPYC, Intel Xeon)."]}